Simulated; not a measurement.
{"formula": "Y4GeSi3", "space_group": "Pmm2", "property": "surface energy and work function", "of": {"face": "(1 0 0)", "terminations": ["Y2GeSi, with Y2Si2 at 1.93 Å beneath it as cut", "Y2Si2, with Y2GeSi at 1.93 Å beneath it as cut"]}, "method": {"name": "r²SCAN on a slab", "program": "dft", "known_error": "In our r²SCAN tests, work functions were 0.2 eV too low on average and up to 0.7 (37 faces of 16 crystals), and five elements' mean surface energies within 21% of measurement; compounds' are untested."}, "notes": ["The surface stress is rough: in our test on one face of a metal, it went from 0.8 to 1.9 N/m with the mesh and the thickness.", "The cut breaks 13.2 Y–Si (2.96 to 2.97 Å), 13.2 Y–Y (3.52 to 3.72 Å), 4.4 Y–Ge (2.96 Å), 2.2 Ge–Si (2.57 Å) and 2.2 Si–Si (2.51 Å) bonds per nm², for the two new faces together.", "The slab's two sides differ, so its energy and stress are their means, and any pair of numbers is in the order of the terminations.", "The slab is bare and stoichiometric. A learned potential (PET-OMat) chose its cut and starting positions, from which r²SCAN relaxed it, with its middle held. A reconstruction may have been missed, and no other thickness was tried."], "values": {"mean_surface_energy_J_per_m2": 1.18, "work_function_eV": [3.17, 3.14], "mean_tensile_surface_stress_averaged_over_directions_N_per_m": 2.2, "outer_atoms_move_out_from_slab_middle_A": [{"Y": 0.02, "Ge": 0.12, "Si": 0.04}, {"Y": 0.04, "Si": 0.07}]}, "structure": {"cell": {"a": 3.865, "b": 4.291, "c": 10.597}, "sites": [["Y", "1a", 0, 0, 0], ["Y", "1b", 0, 0.5, 0.497], ["Y", "1c", 0.5, 0, 0.2782], ["Y", "1d", 0.5, 0.5, 0.7791], ["Ge", "1a", 0, 0, 0.718], ["Si", "1b", 0, 0.5, 0.2137], ["Si", "1c", 0.5, 0, 0.558], ["Si", "1d", 0.5, 0.5, 0.0622]], "relaxed_in": "r²SCAN", "starting_structure": "a guess, made by putting other elements into another crystal's structure, and relaxing or resizing it with learned potentials", "slab": {"atoms": 24, "thickness_A": 11.6, "surface_cell": {"a": 4.29, "b": 10.6, "gamma": 90.0}}}, "ground_state": {"method": "r²SCAN", "program": "dft", "energy_above_hull_meV_per_atom": 5, "magnetic_order": "none"}, "run_times": {"this_property": ["The learned potential PET-OMat, first guess at the structure, which DFT may not use (8 atoms): 8 s on 4 vCPUs (Intel Xeon).", "The learned potential PET-OMat, screening and relaxations of candidate slabs, 3 runs (at most 112 atoms): from 17 s (1 face) to 2.0 min (13 faces) on 16 vCPUs (AMD EPYC), summing to 2.8 min.", "r²SCAN relaxation in a fixed cell, 4 runs (cell with vacuum): from 9 s (8 atoms, 90 k-points, 4 steps) to 30 s (24 atoms, 36 k-points, 5 steps) on 16 vCPUs (AMD EPYC), summing to 81 s.", "r²SCAN single point, 2 runs (8 atoms, 182 k-points, cell with vacuum): 23 to 25 s each on 4 vCPUs (AMD EPYC).", "r²SCAN single point, 5 runs: from 12 s (8 atoms, 1,274 k-points) to 31 s (24 atoms, 84 k-points, cell with vacuum) on 16 vCPUs (AMD EPYC), summing to 1.7 min.", "Together these used 97 vCPU-minutes.", "These runs were for 4 cuts of its faces together."]}}